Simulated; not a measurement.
{"material": "amorphous SiO₂/largely crystalline HfO₂ with an oxide layer of 75% Eu and 25% U", "family": "dipole layers between amorphous silica and largely crystalline hafnia", "design": {"dopant": "Eu", "codopant": "U", "share": 25}, "added_cations_1e14_per_cm2": {"Eu": 5.44, "U": 1.81}, "method": "Learned potentials made this structure. NEP89 quenched the two films, and PET-MAD relaxed them, and then, with every mass set to 25 u, melted the middle of the stack at 5000 K, held it at 3200 K for 4.5 ps, cooled it to 1400 K in 9 ps and then to 100 K, and relaxed it. r²SCAN in VASP at 420 eV (PAW, Γ point, dipole correction) then relaxed it for up to 12 steps, towards 0.12 eV/Å. Atoms tagged 0 stayed where the potentials put them, and those tagged 2 moved as one body. A threshold shift is the vacuum step of a blank, which is the same stack with a layer of HfO₂, less this stack's. The learned potential is poor for open 4f shells, so it melted Y in place of Eu, and only the DFT relaxation tells the two apart. There Eu is trivalent, with its 4f electrons held in the core, so their levels are left out of the gap. Our DFT code has no PAW file of Eu, Gd or Yb with 4f in the core, so VASP calculated these cells. The undoped ones are our DFT code's.", "check_against_measurements": "This method missed its check: for six elements, differences between mean shifts were 0.32 V off, where 0.25 was allowed and predicting no change gives 0.44. That supports a large change's direction, and not its size. The other quantities are unchecked. No measured shift was compared for Eu. No measured shift was compared for U.", "limits": "There is no silicon channel, gate metal or fixed charge, and the layer was put at the interface by hand. The potentials have no explicit long-range electrostatics. PET-MAD's energies favour large dipoles more than r²SCAN's do, so it probably exaggerates differences between layers. The slab's free faces can set its gap. The melt's height is fixed by an assumed volume for each oxide, which the added thickness mostly repeats.", "note": "This is one small glass. Its step scatters from glass to glass by 0.6 to 1.2 V, depending on the layer, so only the mean of many is a prediction. A state's shares are of its weight inside VASP's PAW spheres, and another division would give other shares.", "zero_of_the_shifts": "The blank only adds HfO₂ to HfO₂, which should shift nothing, yet its vacuum step lies 0.26 ± 0.05 V from that of the stack with no layer, for an unknown cause. So the zero of these shifts is unsure by about that much, and those from the blank were mostly more negative than the measured ones.", "threshold_shift_of_all_cells_V": {"mean": -0.337, "standard_error": 0.071, "cells": 123, "mean_from_the_stack_with_no_layer": -0.099}, "r2SCAN": {"vacuum_step_hafnia_less_silica_eV": -2.025, "slab_gap_eV": 1.661, "highest_filled_state_shares": {"Si": 0.0, "O": 0.92, "Hf": 0.0, "U": 0.01, "Eu": 0.07}, "lowest_empty_state_shares": {"Si": 0.0, "O": 0.04, "Hf": 0.01, "U": 0.94, "Eu": 0.0}, "threshold_shift_V": 0.05, "largest_force_left_eV_per_angstrom": 2.137, "dopants": {"Eu": {"effective_coordination_number": 5.57, "oxygen_bond_angstrom": 2.301, "share_of_its_oxygens_on_Si": 0.4, "share_of_its_oxygens_on_Hf": 0.57}, "U": {"effective_coordination_number": 4.58, "oxygen_bond_angstrom": 2.04, "share_of_its_oxygens_on_Si": 0.3, "share_of_its_oxygens_on_Hf": 0.4}}, "Si_O_Si_bridges": 41, "oxygens_on_one_Si": 14, "O_O_bonds": 0}, "structure_from_the_learned_potentials": {"cell_angstrom": [10.5, 10.5, 30.0], "elements": "Si Si O O O Si O Si Si O O Si O O Si O O O O O O Si O O Si Si Si Si O O O Si O O O O Si O Si O O O O O Si O O O Si O O Si O Si O O Si O O O Si O Si O O O O O Si O Si O O O O Hf O Hf O Hf O O Hf O Hf Hf O O Hf O O O Hf O Hf O Hf O O O Hf O Hf O Hf Hf O Hf O O O O O O O O O O O O Hf O O O O Hf Hf O O Hf O O O Hf Hf Hf O Hf O O Hf O O O O U O O U O O O O Eu O O Eu Eu O Eu Eu O O O Eu O O", "tags": "01101100010001111011011010111101100111011111110010010011101000001100010021211111222212222112121221111122111221211121212122121212122221222111221111111111111111111111111", "positions_angstrom": [[5.265, 9.789, 6.505], [7.511, 5.782, 9.576], [8.283, 9.544, 12.311], [4.364, 3.748, 6.91], [8.652, 5.355, 10.681], [0.815, 5.174, 13.294], [2.082, 4.79, 7.561], [4.171, 7.804, 8.519], [0.012, 1.104, 7.232], [2.635, 8.799, 12.28], [4.382, 6.175, 8.238], [0.307, 8.926, 6.241], [2.952, 1.602, 7.715], [9.788, 4.766, 13.805], [9.442, 9.732, 11.142], [9.319, 5.827, 16.11], [4.649, 6.247, 12.388], [5.263, 8.869, 7.883], [7.324, 2.546, 10.632], [8.975, 0.657, 10.536], [6.665, 4.502, 9.031], [2.141, 10.197, 11.657], [1.815, 2.932, 9.448], [0.81, 10.486, 6.344], [8.651, 2.018, 11.325], [8.231, 9.89, 6.478], [6.745, 9.601, 12.896], [1.769, 3.01, 15.156], [1.169, 6.518, 14.122], [8.492, 1.915, 12.978], [0.596, 0.721, 8.73], [5.241, 7.269, 11.298], [2.917, 0.791, 12.618], [3.448, 6.298, 5.869], [4.139, 8.991, 5.579], [2.576, 1.65, 15.449], [4.315, 0.899, 13.484], [9.882, 3.046, 11.167], [2.056, 1.378, 9.048], [0.471, 10.017, 11.679], [9.354, 8.498, 10.053], [3.726, 9.886, 19.092], [6.497, 6.728, 10.384], [7.414, 4.575, 14.399], [7.408, 8.001, 15.338], [5.283, 9.294, 17.157], [1.498, 8.148, 5.45], [10.365, 4.466, 9.037], [10.062, 4.558, 10.643], [6.758, 9.815, 5.819], [2.825, 8.132, 7.66], [6.061, 3.296, 9.958], [8.307, 6.558, 8.33], [2.994, 7.885, 6.052], [4.228, 7.895, 10.132], [2.583, 0.327, 10.176], [8.645, 5.635, 14.662], [8.932, 0.849, 6.869], [8.24, 7.14, 14.215], [9.318, 9.075, 5.551], [3.603, 5.219, 7.13], [0.397, 2.699, 7.122], [4.455, 2.186, 7.517], [5.073, 0.924, 6.68], [5.171, 3.786, 11.166], [8.124, 8.563, 16.683], [5.297, 2.321, 8.916], [10.45, 8.149, 7.659], [1.056, 3.74, 8.23], [5.9, 8.449, 12.191], [9.045, 8.014, 8.488], [8.076, 9.159, 7.91], [2.046, 5.742, 24.491], [6.882, 7.319, 19.275], [9.042, 5.742, 24.487], [5.518, 8.79, 19.092], [4.088, 10.237, 14.722], [3.688, 5.641, 20.384], [2.231, 1.163, 17.773], [7.3, 0.807, 20.387], [9.035, 2.933, 24.547], [2.041, 0.492, 24.497], [0.293, 1.784, 24.125], [0.297, 0.53, 22.541], [8.996, 3.276, 18.97], [9.048, 9.621, 23.027], [9.047, 0.493, 24.498], [0.292, 3.256, 22.738], [3.794, 7.032, 24.123], [10.488, 1.872, 18.515], [6.933, 1.825, 15.295], [5.543, 8.182, 24.55], [7.444, 5.782, 20.438], [5.539, 0.492, 24.483], [1.971, 8.666, 19.068], [7.302, 0.525, 22.541], [2.045, 4.37, 23.02], [0.175, 4.632, 18.724], [2.141, 7.077, 20.397], [1.98, 4.581, 20.85], [4.76, 6.369, 16.896], [3.872, 4.112, 19.062], [9.039, 4.367, 23.021], [7.28, 5.778, 22.541], [0.357, 5.937, 20.305], [5.649, 3.213, 18.382], [6.13, 7.075, 15.711], [5.537, 4.372, 23.024], [2.046, 2.934, 24.548], [9.019, 1.941, 20.583], [2.044, 8.184, 24.549], [0.527, 7.238, 18.459], [0.274, 9.826, 18.774], [5.56, 5.038, 20.933], [7.298, 8.502, 22.738], [5.386, 1.903, 20.22], [5.539, 5.74, 24.502], [2.033, 1.816, 20.426], [3.782, 0.523, 22.536], [7.412, 1.946, 18.585], [5.544, 9.614, 23.02], [5.536, 2.932, 24.548], [9.166, 7.012, 20.456], [3.795, 8.499, 22.73], [3.081, 6.694, 16.006], [3.789, 1.783, 24.117], [3.731, 0.786, 20.528], [3.791, 3.246, 22.722], [4.251, 7.06, 18.838], [7.293, 7.032, 24.125], [0.297, 8.502, 22.728], [0.298, 5.78, 22.536], [7.286, 3.252, 22.728], [0.195, 0.69, 20.369], [0.297, 7.036, 24.119], [2.045, 9.62, 23.022], [3.798, 5.776, 22.539], [3.763, 0.205, 16.688], [5.068, 1.552, 17.368], [5.571, 9.833, 20.903], [7.289, 1.786, 24.119], [9.049, 8.182, 24.55], [5.278, 4.507, 16.894], [9.03, 9.912, 20.833], [9.107, 4.532, 20.825], [0.628, 0.457, 16.63], [9.174, 0.624, 16.249], [1.836, 3.971, 13.822], [8.63, 2.61, 14.937], [1.8, 3.969, 16.488], [8.812, 3.264, 16.744], [5.756, 0.395, 12.787], [4.56, 2.443, 13.842], [2.531, 8.312, 14.318], [2.309, 9.213, 17.046], [7.235, 9.934, 18.895], [5.344, 4.308, 13.162], [1.886, 3.205, 18.69], [7.285, 4.466, 18.923], [7.032, 0.216, 16.783], [0.875, 5.992, 16.586], [0.668, 5.234, 11.663], [0.266, 2.312, 15.103], [0.821, 9.796, 15.118], [8.932, 8.419, 18.839], [1.892, 9.8, 20.861], [6.951, 9.372, 14.542]]}, "structure_after_r2SCAN": {"cell_angstrom": [10.5, 10.5, 30.0], "elements": "Si Si O O O Si O Si Si O O Si O O Si O O O O O O Si O O Si Si Si Si O O O Si O O O O Si O Si O O O O O Si O O O Si O O Si O Si O O Si O O O Si O Si O O O O O Si O Si O O O O Hf O Hf O Hf O O Hf O Hf Hf O O Hf O O O Hf O Hf O Hf O O O Hf O Hf O Hf Hf O Hf O O O O O O O O O O O O Hf O O O O Hf Hf O O Hf O O O Hf Hf Hf O Hf O O Hf O O O O U O O U O O O O Eu O O Eu Eu O Eu Eu O O O Eu O O", "tags": "01101100010001111011011010111101100111011111110010010011101000001100010021211111222212222112121221111122111221211121212122121212122221222111221111111111111111111111111", "positions_angstrom": [[5.265, 9.789, 6.505], [7.516, 5.774, 9.569], [8.098, 9.524, 12.013], [4.364, 3.748, 6.91], [8.644, 5.349, 10.684], [0.979, 5.042, 13.065], [2.082, 4.79, 7.561], [4.171, 7.804, 8.519], [0.012, 1.104, 7.232], [2.598, 8.718, 12.002], [4.382, 6.175, 8.238], [0.307, 8.926, 6.241], [2.952, 1.602, 7.715], [9.958, 4.758, 13.666], [9.406, 9.728, 11.016], [9.339, 5.924, 15.858], [4.429, 6.29, 12.382], [5.263, 8.869, 7.883], [7.344, 2.507, 10.533], [9.016, 0.655, 10.366], [6.665, 4.502, 9.031], [2.048, 10.146, 11.557], [1.814, 2.931, 9.453], [0.81, 10.486, 6.344], [8.663, 1.974, 11.209], [8.231, 9.89, 6.478], [6.627, 9.657, 12.664], [1.772, 2.805, 14.823], [1.531, 6.329, 13.866], [8.436, 1.729, 12.825], [0.596, 0.721, 8.73], [5.193, 7.212, 11.243], [2.784, 0.727, 12.553], [3.448, 6.298, 5.869], [4.139, 8.991, 5.579], [2.409, 1.36, 15.198], [4.217, 0.833, 13.33], [9.866, 3.051, 11.184], [2.056, 1.378, 9.048], [0.398, 10.005, 11.617], [9.374, 8.436, 10.031], [3.597, 9.765, 18.724], [6.502, 6.698, 10.446], [7.54, 4.558, 14.139], [7.331, 7.928, 14.931], [5.106, 8.982, 16.844], [1.498, 8.148, 5.45], [10.365, 4.466, 9.037], [10.046, 4.545, 10.605], [6.758, 9.815, 5.819], [2.825, 8.132, 7.66], [6.071, 3.291, 9.954], [8.307, 6.558, 8.33], [2.994, 7.885, 6.052], [4.221, 7.871, 10.116], [2.585, 0.298, 10.13], [8.747, 5.64, 14.395], [8.932, 0.849, 6.869], [8.279, 7.114, 13.868], [9.318, 9.075, 5.551], [3.603, 5.219, 7.13], [0.397, 2.699, 7.122], [4.455, 2.186, 7.517], [5.073, 0.924, 6.68], [5.27, 3.82, 11.227], [7.959, 8.454, 16.321], [5.297, 2.321, 8.916], [10.45, 8.149, 7.659], [1.056, 3.74, 8.23], [5.659, 8.401, 12.27], [9.045, 8.014, 8.488], [8.076, 9.159, 7.91], [1.861, 5.667, 24.083], [6.603, 7.044, 18.667], [8.856, 5.667, 24.08], [5.35, 8.663, 18.799], [4.167, 10.102, 14.486], [3.51, 5.552, 20.014], [2.111, 0.977, 17.541], [7.128, 0.712, 19.992], [8.85, 2.857, 24.139], [1.855, 0.416, 24.089], [0.108, 1.708, 23.717], [0.111, 0.455, 22.134], [8.851, 3.171, 18.6], [8.863, 9.546, 22.62], [8.861, 0.418, 24.091], [0.107, 3.181, 22.331], [3.608, 6.957, 23.716], [10.33, 1.72, 18.15], [6.808, 1.986, 15.09], [5.358, 8.107, 24.143], [7.244, 5.648, 20.027], [5.354, 0.416, 24.076], [1.866, 8.497, 18.764], [7.116, 0.449, 22.133], [1.859, 4.294, 22.612], [0.019, 4.498, 18.394], [1.934, 6.958, 20.138], [1.823, 4.472, 20.444], [4.971, 6.329, 16.718], [3.807, 4.077, 18.621], [8.854, 4.292, 22.614], [7.094, 5.703, 22.133], [0.171, 5.825, 19.944], [5.521, 3.074, 17.931], [5.995, 6.995, 15.122], [5.351, 4.296, 22.616], [1.861, 2.859, 24.14], [8.852, 1.82, 20.187], [1.858, 8.109, 24.142], [0.413, 7.095, 18.177], [0.14, 9.683, 18.433], [5.375, 4.969, 20.559], [7.113, 8.427, 22.331], [5.225, 1.784, 19.83], [5.354, 5.664, 24.094], [1.86, 1.702, 20.108], [3.596, 0.447, 22.128], [7.256, 1.812, 18.176], [5.359, 9.538, 22.612], [5.351, 2.857, 24.14], [8.924, 6.867, 20.053], [3.61, 8.423, 22.323], [3.311, 6.489, 15.864], [3.603, 1.707, 23.709], [3.563, 0.695, 20.129], [3.606, 3.171, 22.315], [3.988, 7.024, 18.587], [7.108, 6.956, 23.718], [0.111, 8.427, 22.321], [0.113, 5.704, 22.128], [7.101, 3.177, 22.321], [0.029, 0.566, 19.993], [0.111, 6.96, 23.711], [1.86, 9.545, 22.614], [3.613, 5.7, 22.132], [3.577, -0.06, 16.442], [4.865, 1.366, 17.046], [5.385, 9.741, 20.545], [7.104, 1.71, 23.712], [8.864, 8.107, 24.143], [5.383, 4.434, 16.476], [8.861, 9.812, 20.453], [8.909, 4.42, 20.446], [0.463, 0.336, 16.379], [8.958, 0.663, 15.91], [1.904, 3.722, 13.45], [8.608, 2.539, 14.724], [1.809, 3.846, 16.096], [8.803, 3.317, 16.491], [5.644, 0.444, 12.52], [4.39, 2.358, 13.787], [3.465, 7.68, 13.678], [2.137, 9.005, 16.754], [7.03, 9.793, 18.551], [5.357, 4.216, 13.303], [1.781, 3.115, 18.336], [7.116, 4.283, 18.593], [6.824, 0.115, 16.391], [0.987, 5.998, 16.207], [0.748, 5.228, 11.474], [0.201, 2.238, 14.806], [0.478, 9.685, 14.978], [8.806, 8.292, 18.412], [1.757, 9.697, 20.483], [6.918, 9.396, 14.275]]}, "run_times": ["melt and quench of 2 cells with the learned potential PET-MAD, 64 runs (167 atoms): 3,577 to 6,317 s each on 4 vCPUs (AMD EPYC, Intel Xeon).", "r²SCAN relaxation in VASP, 128 runs (167 atoms): 1,064 to 16,756 s each on 16 vCPUs (AMD EPYC, Intel Xeon).", "HSE06 single point in VASP, 4 runs (167 atoms): 1,799 to 2,546 s each on 16 vCPUs (AMD EPYC)."]}